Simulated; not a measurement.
{"formula": "Zr2NiAl5", "space_group": "Pbam", "property": "orbital make-up of the electronic states", "method": {"name": "r²SCAN, with Löwdin's projections of the states", "program": "our DFT code", "known_error": "In our tests on 61 crystals, our DFT code and VASP agreed within 0.05 eV on a centre and 1 point on a share nine times in ten, but another choice of orbitals often changes a share by 10 to 60% of itself, and typically moves a centre by 0.1 eV, or by 0.3 for an early metal's d and 0.7 for a metal's p."}, "notes": ["Our DFT code projects the states on free atoms' orbitals, made orthogonal by Löwdin's method, and our own script averages over energy, so counts and shares are approximate.", "A shell's centre is the mean energy of the middle 80% of its filled states, over all its element's atoms, and its marks are the means around their 10% and 90% points. Its count includes its share of the bonds, so a formally empty shell has one too.", "Energies are from the Fermi level, and states are counted down to −12 eV, or −17 for Zr 4d and Al 3p. A shell may have gaps between its marks, so its centre is a mean and needn't be a level. Weight in a distant band can pull a mark far out, and the centre too.", "Densities of states are of both spins, and are converged to about 5%, except beside narrow peaks and in dips. Those at the Fermi level are averaged over about 0.1 eV, so beside a steep edge they take in its tail.", "The rest of the states lies in shells that aren't named, such as most elements' outer s, or in no orbital, as between the atoms. Most metals' empty p shells aren't projected on, so their neighbours' counts and shares take in part of that weight."], "values": {"filled_shells": {"Zr 4d": {"electrons_per_atom": 3.5, "centre_eV": -2.31, "lower_mark_eV": -5.3, "upper_mark_eV": -0.5}, "Ni 3d": {"electrons_per_atom": 8.9, "centre_eV": -1.64, "lower_mark_eV": -2.9, "upper_mark_eV": -0.7}, "Al 3p": {"electrons_per_atom": 2.1, "centre_eV": -3.36, "lower_mark_eV": -7.2, "upper_mark_eV": -1.0}}, "states_at_the_fermi_level_per_eV_per_atom": 0.33, "mean_states_per_eV_per_atom_in_ranges_from_the_fermi_level": {"−1.5 to 0 eV": 0.68, "−0.3 to 0 eV": 0.36, "0 to 0.3 eV": 0.32, "0 to 1.5 eV": 0.32}, "shares_at_the_fermi_level_percent": {"Zr 4d": 47, "Al 3p": 26, "Ni 3d": 19, "the rest": 7}, "states_at_the_fermi_level_per_eV_per_atom_of_its_element": {"Zr 4d": 0.62, "Ni 3d": 0.51, "Al 3p": 0.13}}, "structure": {"cell": {"a": 5.697, "b": 11.366, "c": 4.036}, "sites": [["Zr", "4g", 0.2291, 0.3685, 0], ["Ni", "2b", 0, 0, 0.5], ["Al", "2d", 0, 0.5, 0.5], ["Al", "4g", 0.2217, 0.1134, 0], ["Al", "4h", 0.0068, 0.7621, 0.5]], "relaxed_in": "r²SCAN", "starting_structure": "a calculated one from the Alexandria database"}, "ground_state": {"method": "r²SCAN", "program": "our DFT code", "energy_above_hull_meV_per_atom": 75, "magnetic_order": "none"}, "notes_on_the_results": {"notes": ["Within 1.5 eV of the Fermi level the density of states, per eV and atom and averaged over about 0.1 eV, is highest (1.26) at the lower end of that range. Within 1.5 eV of the Fermi level it is lowest (0.25) at +0.60 eV."]}, "run_times": {"this_property": ["Our DFT code, r²SCAN single point with density of states (16 atoms, 162 k-points, 1,152-point k-mesh for the density of states): 34 s on 16 vCPUs (AMD EPYC)."]}}